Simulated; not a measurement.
{"formula": "Na10O3Br4", "space_group": "I4/mmm", "property": "effective masses", "method": {"name": "r²SCAN without spin–orbit coupling or phonons, as the bare bands' conductivity masses, averaged over each edge's carriers at 300 K", "program": "The DFT code and BoltzTraP2 26.3.1", "known_error": "We have no test on bands as narrow as its holes', whose masses depend strongly on the functional, and whose real carriers often hop as small polarons, while in our tests the electrons' masses of 12 semiconductors were 8% off HSE06's."}, "notes": ["A carrier's mass is the harmonic mean over directions.", "The distance to the next band is the least at one k-point, among the states within 0.1 eV of the edge.", "Values are capped at 50 mₑ. A heavier mass is only rough, and the interpolation's noise can make it far too light.", "The remaining notes are on the crystal's structure and ground state.", "The gap in r²SCAN is typically 20 to 30% too narrow, by our tests."], "structure": {"cell": {"a": 4.517, "c": 32.961}, "sites": [["Na", "4c", 0, 0.5, 0], ["Na", "4e", 0, 0, 0.069], ["Na", "4e", 0, 0, 0.2062], ["Na", "8g", 0, 0.5, 0.1378], ["O", "2a", 0, 0, 0], ["O", "4e", 0, 0, 0.138], ["Br", "4e", 0, 0, 0.2949], ["Br", "4e", 0, 0, 0.4312]], "relaxed_in": "r²SCAN", "starting_structure": "a calculated one from the Alexandria database"}, "values": {"electron_mass_mₑ": 0.35, "electron_masses_by_direction_mₑ": {"in the ab plane": 0.34, "along c": 0.35}, "electron_density_of_states_mass_mₑ": 0.34, "effective_density_of_conduction_states_at_300_K_per_cm3": 4.9e+18, "conduction_bottom_at": "Γ", "distance_to_the_next_conduction_band_eV": 0.66, "hole_mass_mₑ": 7.1, "hole_masses_by_direction_mₑ": {"in the ab plane": 4.8, "along c": "over 50"}, "hole_density_of_states_mass_mₑ": 8.2, "effective_density_of_valence_states_at_300_K_per_cm3": 5.9e+20, "valence_top_at": "Γ", "distance_to_the_next_valence_band_eV": 0.0}, "ground_state": {"method": "r²SCAN", "program": "dft", "energy_above_hull_meV_per_atom": 1, "magnetic_order": "none"}, "notes_on_the_results": {"notes": ["Holes, whose edge lies at Γ: 4.77 mₑ in the ab plane and 180 along c, with a harmonic mean of 7.06. Their density-of-states mass, with all bands and valleys, is 8.20 mₑ. Two bands meet at the edge, to within 5 meV."]}, "run_times": {"this_property": ["r²SCAN single point with band energies (17 atoms, 25 k-points, bands at 30 k-points): 15 s on 4 vCPUs (Intel Xeon).", "r²SCAN single point with band energies, 4 runs (17 atoms, 25 k-points): from 6 s (bands at 43 k-points) to 15 s (bands at 320 k-points) on 16 vCPUs (AMD EPYC), summing to 37 s.", "BoltzTraP2, band interpolation and Boltzmann transport (17 atoms, 11 bands, 101 irreducible k-points): 5 s on 4 vCPUs (Intel Xeon).", "Together these used 11 vCPU-minutes."]}}